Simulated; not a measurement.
{"formula": "K2OsBr6", "space_group": "I4/mmm", "property": "phonon spectrum", "method": {"name": "harmonic phonons by finite displacements in r²SCAN+rVV10", "program": "Our DFT code for the forces and phonopy 4.13 for the interpolation, with our own scripts for the force constants and sums", "known_error": "In our tests of r²SCAN, 11 of 136 crystals with a measured structure had an imaginary mode, and in 7 crystals whose lowest mode was at 20i to 73i cm⁻¹, VASP's lay within 9 cm⁻¹ of it."}, "notes": ["The force constants are from frozen waves at 4 distinct wavevectors, on a superlattice that is at least 14 Å across.", "The LO–TO splitting is from Born charges and ε∞ found by perturbation theory in our DFT code with PBEsol+U, on the crystal as relaxed in PBEsol+U, with a U of 2.5 eV on Os, so the longitudinal modes and the highest frequency are less sure than the rest.", "The optical frequencies at Γ are without the shift of the longitudinal modes.", "The zone's boundary is listed only where a wave doubles the cell.", "The dispersion's lines are in the reciprocal axes of the conventional cell, and run from Γ up to the wave that doubles the primitive cell. A point with * is interpolated, which is least sure for the lowest branches, and can make a real mode imaginary. At ζ = 0 the longitudinal modes have their shift for that direction.", "A negative frequency is an imaginary one.", "Wavevectors q are in the reciprocal axes of the conventional cell.", "The values leave out spin–orbit coupling.", "The remaining notes are on the crystal's structure and ground state.", "The ground state's two gaps alone don't show whether spin–orbit coupling has inverted the bands.", "Without a U, the gap in r²SCAN+rVV10 of a compound with moments on an open d shell can be several times too narrow.", "With spin–orbit coupling a gap in r²SCAN+rVV10 is usually too narrow, unless the bands are inverted, so it needn't be nearer the real one than the gap without.", "The magnetic orders were compared without spin–orbit coupling, which is strong on Os, and can change which is lowest.", "r²SCAN+rVV10 can choose the wrong magnetic order, or give one to a crystal that really has none."], "caution": "Some of these results are doubtful; see the notes after them.", "structure": {"cell": {"a": 7.466, "c": 9.604}, "sites": [["K", "4d", 0, 0.5, 0.25], ["Os", "2a", 0, 0, 0], ["Br", "4e", 0, 0, 0.2553], ["Br", "8h", 0.2373, 0.2373, 0]], "relaxed_in": "r²SCAN+rVV10", "starting_structure": "a measured one from the Crystallography Open Database"}, "values": {"has_imaginary_modes": true, "most_imaginary_frequency_cm-1": -29, "most_imaginary_at": "Γ", "highest_frequency_cm-1": 246, "optical_frequencies_at_gamma_cm-1": [-29, -29, 17, 60, 60, 63, 63, 68, 74, 80, 81, 81, 106, 117, 119, 119, 125, 125, 174, 188, 221, 221, 226, 230], "highest_longitudinal_frequency_at_gamma_cm-1": 246, "frequencies_at_zone_boundary_cm-1": {"q = (1/2, 1/2, 0)": [-26, 31, 32, 38, 50, 52, 61, 64, 65, 71, 74, 83, 85, 92, 94, 95, 107, 112, 118, 119, 122, 179, 196, 218, 218, 221, 227], "q = (1/2, 0, 1/2)": [13, 28, 29, 30, 35, 52, 60, 65, 66, 68, 74, 75, 86, 86, 89, 101, 112, 113, 113, 118, 125, 184, 192, 211, 215, 221, 242], "q = (0, 0, 1)": [18, 40, 40, 46, 54, 54, 61, 61, 68, 71, 71, 82, 85, 85, 101, 105, 106, 106, 110, 118, 118, 191, 197, 217, 220, 220, 225]}, "dispersion_cm-1": {"(ζ, 0, 0)": {"ζ = 0": [-29, -29, 0, 0, 0, 17, 60, 63, 63, 68, 74, 79, 80, 81, 86, 106, 117, 119, 119, 125, 126, 174, 188, 221, 226, 230, 231], "ζ = 1/2*": [26, 27, 29, 34, 34, 45, 61, 62, 70, 71, 75, 80, 81, 83, 92, 102, 111, 114, 116, 118, 124, 183, 192, 215, 219, 227, 230], "ζ = 1": [18, 40, 40, 46, 54, 54, 61, 61, 68, 71, 71, 82, 85, 85, 101, 105, 106, 106, 110, 118, 118, 191, 197, 217, 220, 220, 225]}, "(ζ, ζ, 0)": {"ζ = 0": [-29, -29, 0, 0, 0, 17, 60, 63, 63, 68, 74, 79, 80, 81, 86, 106, 117, 119, 119, 125, 126, 174, 188, 221, 226, 230, 231], "ζ = 1/4*": [-28, 21, 23, 27, 31, 38, 61, 62, 63, 69, 74, 81, 82, 86, 88, 102, 114, 115, 119, 123, 124, 177, 192, 220, 220, 228, 228], "ζ = 1/2": [-26, 31, 32, 38, 50, 52, 61, 64, 65, 71, 74, 83, 85, 92, 94, 95, 107, 112, 118, 119, 122, 179, 196, 218, 218, 221, 227]}, "(0, 0, ζ)": {"ζ = 0": [-29, -29, 0, 0, 0, 17, 60, 60, 63, 63, 74, 80, 81, 81, 81, 106, 119, 119, 124, 125, 125, 174, 188, 221, 221, 226, 246], "ζ = 1/2*": [18, 26, 26, 29, 29, 33, 60, 60, 66, 66, 72, 81, 83, 83, 88, 105, 114, 114, 119, 122, 122, 183, 189, 220, 220, 221, 237], "ζ = 1": [18, 40, 40, 46, 54, 54, 61, 61, 68, 71, 71, 82, 85, 85, 101, 105, 106, 106, 110, 118, 118, 191, 197, 217, 220, 220, 225]}}, "density_of_states": {"bin_width_cm-1": 20, "percent_of_modes": [2, 13, 5, 21, 14, 16, 5, 0, 1, 7, 7, 7, 1], "percent_imaginary": 1.4}, "mean_frequency_cm-1": null, "zero_point_energy_meV_per_atom": null, "vibrational_entropy_J_per_K_mol_atoms": null, "isochoric_heat_capacity_J_per_K_mol_atoms": null}, "ground_state": {"method": "r²SCAN+rVV10", "program": "our DFT code", "energy_above_hull_meV_per_atom": 5, "magnetic_order": "antiferromagnetic", "kind_of_order_is_decided_in_this_method": false}, "notes_on_the_results": {"notes": ["There are imaginary modes at 2 of the 4 wavevectors that were calculated. The lowest calculated mode is 29i cm⁻¹ at Γ. It has 98% of its kinetic energy on Br. Br moves furthest. So the crystal would distort at 0 K, unless zero-point motion prevents it. Heat can make such a structure stable, which harmonic phonons can't show.", "The sums over the modes don't count as values, since they need every mode to be real. With every imaginary mode, which is 1.4% of all, taken as a real one of the same size, the sums over the zone give a mean frequency of 104 cm⁻¹, a zero-point energy of 19.4 meV per atom, and at 298 K an entropy of 47.9 and a heat capacity of 24.2 J/(K·mol of atoms). The lowest gap in the spectrum runs from 126 to 174 cm⁻¹.", "The forces are those of its calculated antiferromagnetic order at 0 K.", "The remaining notes are on the crystal's structure and ground state.", "The crystal's relaxation began in space group Fm-3m with 9 atoms in the primitive cell, and didn't keep that symmetry.", "The crystal lies 5 meV per atom above another structure of this formula, one from our own calculations in space group P2_1/c.", "The magnetic order is undecided, since the states that were compared may fill their orbitals differently.", "Against the structure on which the magnetic orders were first compared, the lowest one's relaxation strains the crystal by up to 6.0% and shifts atoms by up to 0.12 Å.", "By the formula's charges, its Os has four 5d electrons, and in an octahedron spin–orbit coupling usually leaves such an ion with no moment (J = 0). So the real crystal may well have no moments on Os, and no order of them. In our tests K₂OsBr₆ and Ba₂YIrO₆ kept their moments even with the coupling, though both are really non-magnetic (Warzanowski et al., doi:10.1103/PhysRevB.108.125120, 2023; and Hammerath et al., arXiv:1707.06027, 2017)."]}, "run_times": {"this_property": ["Our DFT code, r²SCAN+rVV10 single point, 26 runs (spin-polarised): from 22 s (18 atoms, 108 k-points) to 2.7 min (36 atoms, 54 k-points) on 16 vCPUs (AMD EPYC), summing to 39 min.", "Our DFT code, PBEsol+U single point, 5 runs (18 atoms, spin-polarised): from 10 s (3×3×3 k-mesh) to 21 s (72 k-points) on 4 vCPUs (AMD EPYC), summing to 64 s.", "Our DFT code, PBEsol+U single point (18 atoms, 128 k-points, spin-polarised): 16 s on 16 vCPUs (AMD EPYC).", "Our DFT code, PBEsol+U search for the lowest filling of the orbitals, 2 runs (18 atoms, 4 k-points, spin-polarised, light settings): 5 to 33 s each on 4 vCPUs (AMD EPYC).", "Our DFT code, PBEsol+U relaxation (18 atoms, 36 k-points, spin-polarised, 5 steps): 13 s on 16 vCPUs (AMD EPYC).", "Our DFT code, PBEsol+U single point with band energies, 2 runs (18 atoms, 72 k-points, spin-polarised): 16 s (bands at 29 k-points) and 22 s (bands at 47 k-points) on 16 vCPUs (AMD EPYC).", "Our DFT code, PBEsol+U DFPT permittivity and Born charges with their ground state (18 atoms, 54 k-points, further k-points of its own for the field's response, spin-polarised): 85 s on 16 vCPUs (AMD EPYC).", "phonopy, phonon spectrum and thermal properties from given force constants (9 atoms): 3 s on 4 vCPUs (Intel Xeon).", "phonopy, phonon density of states from given force constants (9 atoms): 2 s on 4 vCPUs (Intel Xeon).", "phonopy, phonon dispersion from given force constants (9 atoms): 2 s on 4 vCPUs (Intel Xeon).", "Together these used 11 vCPU-hours."]}}